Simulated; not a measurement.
{"formula": "Zr2Ir2Au", "space_group": "P4/mbm", "property": "orbital make-up of the electronic states", "method": {"name": "r²SCAN, with Löwdin's projections of the states", "program": "our DFT code", "known_error": "In our tests on 61 crystals, our DFT code and VASP agreed within 0.05 eV on a centre and 1 point on a share nine times in ten, but another choice of orbitals often changes a share by 10 to 60% of itself, and typically moves a centre by 0.1 eV, or by 0.3 for an early metal's d and 0.7 for a metal's p."}, "notes": ["Our DFT code projects the states on free atoms' orbitals, made orthogonal by Löwdin's method, and our own script averages over energy, so counts and shares are approximate.", "A shell's centre is the mean energy of the middle 80% of its filled states, over all its element's atoms, and its marks are the means around their 10% and 90% points. Its count includes its share of the bonds, so a formally empty shell has one too.", "Energies are from the Fermi level, and states are counted down to −12 eV, or −17 for Zr 4d. A shell may have gaps between its marks, so its centre is a mean and needn't be a level. Weight in a distant band can pull a mark far out, and the centre too.", "Densities of states are of both spins, and are converged to about 5%, except beside narrow peaks and in dips. Those at the Fermi level are averaged over about 0.1 eV, so beside a steep edge they take in its tail.", "The rest of the states lies in shells that aren't named, such as most elements' outer s, or in no orbital, as between the atoms. Most metals' empty p shells aren't projected on, so their neighbours' counts and shares take in part of that weight.", "These states are calculated without spin–orbit coupling, which would split Au 5d and Ir 5d."], "structure": {"cell": {"a": 7.598, "c": 3.174}, "sites": [["Zr", "4g", 0.1632, 0.6632, 0], ["Ir", "4h", 0.3645, 0.8645, 0.5], ["Au", "2b", 0, 0, 0.5]], "relaxed_in": "r²SCAN", "starting_structure": "a calculated one from the Alexandria database"}, "values": {"filled_shells": {"Zr 4d": {"electrons_per_atom": 3.0, "centre_eV": -3.0, "lower_mark_eV": -5.5, "upper_mark_eV": -0.5}, "Ir 5d": {"electrons_per_atom": 8.0, "centre_eV": -3.0, "lower_mark_eV": -5.0, "upper_mark_eV": -1.5}, "Au 5d": {"electrons_per_atom": 9.6, "centre_eV": -4.57, "lower_mark_eV": -5.5, "upper_mark_eV": -2.6}}, "states_at_the_fermi_level_per_eV_per_atom": 0.53, "mean_states_per_eV_per_atom_in_ranges_from_the_fermi_level": {"−1.5 to 0 eV": 0.51, "−0.3 to 0 eV": 0.57, "0 to 0.3 eV": 0.46, "0 to 1.5 eV": 0.54}, "shares_at_the_fermi_level_percent": {"Zr 4d": 53, "Ir 5d": 24, "Au 5d": 2, "the rest": 21}, "states_at_the_fermi_level_per_eV_per_atom_of_its_element": {"Zr 4d": 0.7, "Ir 5d": 0.31, "Au 5d": 0.058}}, "ground_state": {"method": "r²SCAN", "program": "our DFT code", "energy_above_hull_meV_per_atom": 62, "magnetic_order": "none"}, "notes_on_the_results": {"notes": ["Within 1.5 eV of the Fermi level the density of states, per eV and atom and averaged over about 0.1 eV, is highest (0.74) at the lower end of that range. Within 1.5 eV of the Fermi level it is lowest (0.40) at +1.00 eV."]}, "run_times": {"this_property": ["Our DFT code, r²SCAN single point with density of states (10 atoms, 275 k-points, 1,701-point k-mesh for the density of states): 18 s on 16 vCPUs (AMD EPYC)."]}}